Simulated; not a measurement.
{"formula": "Ho2O3", "space_group": "Ia-3", "property": "refractive index and optical absorption", "method": {"name": "r²SCAN by independent particles, moved to HSE06's gap, without excitons, local fields, phonons or spin–orbit coupling", "program": "our DFT code", "known_error": "We have no test with 4f electrons held in the core, and in our tests on 54 other crystals with direct gaps over 1.2 eV, it missed the refractive index measured below the gap by 3% on average."}, "notes": ["The 4f electrons of Ho are held in the core, so every transition from or to them is missing, and the real crystal can absorb light below these onsets.", "The remaining notes are on the crystal's structure and ground state.", "Ho is calculated as trivalent, with its 4f electrons held in the core, so their moment and levels are left out. Its PAW file is pslibrary's, regenerated with an added f projector that was set by agreement with VASP.", "The gap in r²SCAN is usually too narrow, but the 4f levels that are left out, above all Pr's and Tb's, can really lie inside a wide gap, and make the real one narrower still."], "caution": "The crystal's structure or ground state is in some doubt; see the notes after the results.", "structure": {"cell": {"a": 10.526}, "sites": [["Ho", "8a", 0, 0, 0], ["Ho", "24d", 0.2827, 0, 0.25], ["O", "48e", 0.0984, 0.1411, 0.6297]], "relaxed_in": "r²SCAN", "starting_structure": "a measured one from the Crystallography Open Database"}, "values": {"refractive_index_at_long_wavelengths": 1.89, "electronic_permittivity": 3.59, "refractive_index_at_589_nm": 1.92, "abbe_number": 46, "onset_of_direct_absorption_at_1_per_μm_eV": 5.55, "onset_above_band_gap_eV": 0.02, "onset_of_direct_absorption_at_10_per_μm_eV": 6.46, "direct_absorption_at_589_nm_per_μm": 0, "efficiency_of_an_ideal_solar_cell_0.5_μm_thick_by_direct_absorption_percent": 0.0}, "measured": ["Measured on Ho2O3 (Ia-3): electronic permittivity 3.56 (optical region, evaporated thin film).", "Measured: refractive index 1.963 (C, at 589 nm)."], "ground_state": {"method": "r²SCAN", "program": "our DFT code", "energy_above_hull_meV_per_atom": 0, "magnetic_order_without_4f_moments": "none"}, "notes_on_the_results": {"notes": ["Every transition is moved up by 0.99 eV, which makes the least direct gap 5.55 eV, as in HSE06. The band gap in HSE06 is 5.53 eV, and without phonons nothing is absorbed between the two.", "The transition across r²SCAN's least direct gap, at Γ, is allowed: its Kane energy 2|p|²/m is 3.39 eV, as a mean over polarisations. That is summed over the 3 transitions within about 0.03 eV of the lowest.", "Up to 13 eV, the mean ε₂, smoothed by 0.1 eV, has peaks of 4.7 at 9.1 eV and 4.8 at 11.7 eV.", "The onsets share the error of HSE06's gap. In our tests on crystals other than halides to which it gave 4 to 6 eV, HSE06 missed 14 measured band gaps by 0.4 eV on average, nearly always too narrow, and 28 edges of absorption by as much, either way.", "The remaining notes are on the crystal's structure and ground state.", "Learned potentials relaxed some other structures of this formula and put them higher, and DFT didn't calculate them, so one may still be lower."]}, "run_times": {"this_property": ["Our DFT code, HSE06 single point with band energies (40 atoms, 2×2×2 k-mesh, bands at 2 k-points): 2.7 min on 16 vCPUs (AMD EPYC).", "Our DFT code, r²SCAN single point with independent-particle optics (40 atoms, 3×3×3 k-mesh, 363 bands, k·p interpolation between the k-points): 2.0 min on 4 vCPUs (AMD EPYC).", "Our DFT code, r²SCAN single point with independent-particle optics (40 atoms, 3×3×3 k-mesh, 1 k-point for the optics, 157 empty bands): 36 s on 4 vCPUs (AMD EPYC).", "Together these used 54 vCPU-minutes."]}}